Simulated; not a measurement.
{"layers_of": "SiH3", "formula": "SiH3", "series": "Only the coverage changes.", "face": "δ-Ni₂Si(100)", "about": "Part of a network of reactions for the thermal atomic layer deposition of Ni2Si on itself. The slab was cut from the crystal at rev-vdW-DF2's lattice (a = 5.016, b = 3.715, c = 7.040 Å), and is 6.9 Å thick, with its lowest 44% of atoms held and Ni outermost. In rev-vdW-DF2 it had the lowest surface energy, by only 1 to 3%, of 57 endings of 9 low-index faces that aren't polar, each in its smallest cell, at chemical potentials midway between those of the film's equilibria with its two neighbouring solids. In rev-vdW-DF2's tests of this slab with Cl, CO and an adatom, a finer k-mesh than the energies' moved an energy of adsorption by up to 0.007 eV (0.5%), a wider cell (where the site was the same) by 0.009 eV (0.7%), and more held layers by 0.07 eV (5.0%), where the percentages are of those energies' mean size. The film is taken to be this form of the crystal, though it may grow in another, or be amorphous.", "method": "Plane-wave PAW DFT in our DFT code. rev-vdW-DF2 made the structures and vibrations, from starts that learned potentials proposed, and r²SCAN+rVV10, optB88-vdW and RPBE are single points on those structures. optB88-vdW is close kin to rev-vdW-DF2, so their agreement shows little. RPBE has no dispersion, so it binds large fragments too weakly, to the slab and to each other. A star marks what is adsorbed. Energies are electronic, with no zero-point energy unless they say so. PET-MAD ran with D3 dispersion. The slab is Ni48Si24, with its lowest 32 atoms held, in a cell of 1.05 nm² by 22.5 Å, with a dipole correction. Its k-mesh is 2×2 shifted for structures and 3×3 for energies, which are extrapolated from a Gaussian smearing of 0.2 eV. Each energy had a search for lower electronic states. rev-vdW-DF2's also tested for a magnet, and the other methods have spin only where it found one. Each layer is the lowest that was found with every copy whole and touching the slab, and with no atom of the slab over about 1.8 Å from its site. It has to repeat with the cell, so an order that doesn't fit is missed. Copies may not come within bonding distance, of about 1.25 single bonds, except by metal, Si or B atoms, or as bare P. Nothing here tests a layer against breaking up, or against a compound of the film.", "known_errors": ["Against 9 binding energies of H, O and small molecules on Ru, Rh and Ir, derived from measurements, the mean absolute error was 0.33 eV (29% of the mean size) in rev-vdW-DF2, 0.49 (43%) in r²SCAN+rVV10, 0.33 (29%) in optB88-vdW and 0.29 (25%) in RPBE. In rev-vdW-DF2, all of them were too strong. RPBE's error is mostly that of NH₃ and two alkanes, which it binds too weakly or not at all. In rev-vdW-DF2, 7 differences between them of over 0.2 eV (0.61 on average) were 25% off, and 100% had the right sign. So rev-vdW-DF2 missed our pass mark (0.2 eV and 25%, with differences under 50% off and 85% right in sign). Trends between faces are barely tested. No measured case had a halogen, a precursor or a large ligand, or was on Mo or a compound.", "Against the 7 densest layers seen in vacuum on Ru and Rh, the mean absolute error was 0.10 of a layer (17% of the mean size) in rev-vdW-DF2, 0.14 (23%) in r²SCAN+rVV10, 0.10 (17%) in optB88-vdW and 0.08 (14%) in RPBE. Ours end where one more molecule binds by under 30 kT, partly at assumed temperatures, and Cl's and Br's were 56% and 31% too dense in rev-vdW-DF2, though slow sticking may limit the measured ones. Against 2 measured falls of binding with coverage on Ru, the mean absolute error was 0.18 eV (41% of the mean size) in rev-vdW-DF2, 0.15 (34%) in r²SCAN+rVV10, 0.18 (40%) in optB88-vdW and 0.07 (16%) in RPBE. So rev-vdW-DF2 met our pass mark (20% in the layers, and 0.2 eV and 50% in the falls). No measured case was of a large ligand, or on Mo or a compound.", "For 42 random fragments and faces, a search twice as long from another seed differed by 0.010 eV a copy on average over 216 counts (4% of their mean change with coverage), and 0.24 at worst, where no atom of the slab had moved by over 0.8 Å. Where one had, it was 0.037 eV a copy on average over 69 counts (11% of their mean change with coverage), and 0.23 at worst.", "In 54 random cases with no spin in the narrower cells, VASP's r²SCAN+rVV10 gave the changes in a copy's mean energy with coverage within 0.011 eV of this program's on average (2.4% of their mean size), and 0.05 eV at worst."], "search": "At each count the learned potential PET-MAD began 80 to 112 relaxations, of ordered and random arrangements and of changes to the lowest. Another learned potential also ranked the lowest, with short anneals. DFT relaxed up to 4 of each count, and a lower one may exist.", "reaction": "SiH4(g) → SiH3* + 0.5 H2(g)", "how_to_read": "A further copy's energy is the mean for those added since the row before. Structures have z from the clean slab's highest atom, and leave out H. Distances between copies leave out H. Only the last listed copy vibrates, with everything else still, and it needn't be a typical one.", "clean_face_in_rev-vdW-DF2": {"sides_Å": [[10.24, 0.0], [-0.55, 10.22]], "repeats_of_its_smallest_cell": 4, "work_function_eV": 4.95, "highest_atoms_Å": "Ni 7.19 0.84 -2.36; Ni 4.50 3.40 -2.36; Ni 9.34 8.51 -2.36; Ni 1.80 5.95 -2.36; Ni 5.19 6.83 -1.86; Ni 2.49 9.38 -1.86; Ni 7.89 4.27 -1.86; Ni 0.35 1.72 -1.85; Ni 6.86 8.59 -1.33; Ni 4.71 0.92 -1.33; Ni 9.55 6.03 -1.33; Ni 2.01 3.48 -1.33; Si 8.38 10.20 -0.63; Si 6.24 2.53 -0.63; Si 0.85 7.64 -0.63; Si 3.54 5.09 -0.63; Si 4.67 8.98 -0.65; Si 2.52 1.31 -0.65; Si 7.36 6.42 -0.64; Si -0.17 3.87 -0.65; Ni 3.08 7.30 -0.69; Ni 0.39 9.86 -0.69; Ni 5.78 4.75 -0.69; Ni 8.47 2.20 -0.69; Ni 6.74 0.36 0.00; Ni 4.04 2.91 0.00; Ni 8.88 8.02 0.00; Ni 1.34 5.47 0.00"}, "layers": [{"copies": 1, "per_nm²": 1.0, "each_further_copy_eV": {"rev-vdW-DF2": -1.87, "r²SCAN+rVV10": -2.19, "optB88-vdW": -1.64, "RPBE": -1.3, "range": "0.89 eV, 51% of their mean size (0.55 eV without RPBE)", "signs": "agree"}, "in_rev-vdW-DF2": {"copies_by_their_bonds": {"H to 1 Ni (×2); Si to 3 Ni": 1}, "bonds_to_the_slab_Å": {"H–Ni": "1.64", "Si–Ni": "2.25 to 2.43"}, "mean_bader_charge_e": 0.14, "work_function_eV": 4.89, "largest_move_of_a_slab_atom_Å": 0.34, "the_last_copy's_wavenumbers_cm-1": "161 268 292 487 494 647 709 1076 1174 1502 1503 2161", "structure_Å": "Si -0.58 6.14 1.09"}}, {"copies": 2, "per_nm²": 1.9, "each_further_copy_eV": {"rev-vdW-DF2": -1.9, "r²SCAN+rVV10": -2.24, "optB88-vdW": -1.66, "RPBE": -1.32, "range": "0.92 eV, 52% of their mean size (0.58 eV without RPBE)", "signs": "agree"}, "mean_of_all_copies_eV": {"rev-vdW-DF2": -1.89, "r²SCAN+rVV10": -2.22, "optB88-vdW": -1.65, "RPBE": -1.31}, "in_rev-vdW-DF2": {"copies_by_their_bonds": {"H to 1 Ni (×2); Si to 3 Ni": 2}, "bonds_to_the_slab_Å": {"H–Ni": "1.64", "Si–Ni": "2.25 to 2.43"}, "to_the_nearest_other_copy_Å": "7.04", "mean_bader_charge_e": 0.13, "work_function_eV": 4.84, "largest_move_of_a_slab_atom_Å": 0.32, "the_last_copy's_wavenumbers_cm-1": "161 269 293 489 497 649 711 1074 1176 1501 1504 2150", "structure_Å": "Si 6.96 8.69 1.09; Si 2.12 3.58 1.09"}}, {"copies": 3, "per_nm²": 2.9, "each_further_copy_eV": {"rev-vdW-DF2": -0.95, "r²SCAN+rVV10": -1.06, "optB88-vdW": -0.85, "RPBE": -0.4, "range": "0.66 eV, 81% of their mean size (0.21 eV without RPBE)", "signs": "agree"}, "mean_of_all_copies_eV": {"rev-vdW-DF2": -1.57, "r²SCAN+rVV10": -1.83, "optB88-vdW": -1.38, "RPBE": -1.0}, "in_rev-vdW-DF2": {"copies_by_their_bonds": {"H to 1 Ni (×2); Si to 3 Ni and 2 Si": 2, "H to 1 Ni; Si to 2 Ni and 1 Si": 1}, "bonds_to_the_slab_Å": {"H–Ni": "1.56 to 1.65", "Si–Ni": "2.25 to 2.43", "Si–Si": "2.69 to 2.93"}, "to_the_nearest_other_copy_Å": "4.80 to 5.01", "mean_bader_charge_e": 0.13, "work_function_eV": 4.82, "largest_move_of_a_slab_atom_Å": 0.41, "the_last_copy_is_bonded": "H to 1 Ni (×2); Si to 3 Ni and 2 Si", "the_last_copy's_wavenumbers_cm-1": "166 266 291 491 497 651 710 1073 1181 1499 1505 2147", "structure_Å": "Si 7.32 3.88 1.18; Si 6.92 8.65 1.09; Si 2.09 3.55 1.08"}}, {"copies": 4, "per_nm²": 3.8, "each_further_copy_eV": {"rev-vdW-DF2": -0.95, "r²SCAN+rVV10": -1.08, "optB88-vdW": -0.83, "RPBE": -0.38, "range": "0.70 eV, 86% of their mean size (0.25 eV without RPBE)", "signs": "agree"}, "mean_of_all_copies_eV": {"rev-vdW-DF2": -1.42, "r²SCAN+rVV10": -1.64, "optB88-vdW": -1.25, "RPBE": -0.85}, "in_rev-vdW-DF2": {"copies_by_their_bonds": {"H to 1 Ni; Si to 2 Ni and 1 Si": 2, "H to 1 Ni (×2); Si to 3 Ni and 3 Si": 2}, "bonds_to_the_slab_Å": {"H–Ni": "1.56 to 1.65", "Si–Ni": "2.26 to 2.43", "Si–Si": "2.66 to 2.92"}, "to_the_nearest_other_copy_Å": "4.79 to 4.80", "mean_bader_charge_e": 0.13, "work_function_eV": 4.79, "largest_move_of_a_slab_atom_Å": 0.4, "the_last_copy_is_bonded": "H to 1 Ni; Si to 2 Ni and 1 Si", "the_last_copy's_wavenumbers_cm-1": "114 161 259 368 480 597 691 902 1048 1619 2072 2097", "structure_Å": "Si 7.30 3.84 1.16; Si 6.90 8.62 1.08; Si 2.06 3.51 1.08; Si 1.91 8.95 1.16"}}, {"copies": 5, "per_nm²": 4.8, "each_further_copy_eV": {"rev-vdW-DF2": -0.91, "r²SCAN+rVV10": -1.08, "optB88-vdW": -0.77, "RPBE": -0.33, "range": "0.75 eV, 97% of their mean size (0.31 eV without RPBE)", "signs": "agree"}, "mean_of_all_copies_eV": {"rev-vdW-DF2": -1.32, "r²SCAN+rVV10": -1.53, "optB88-vdW": -1.15, "RPBE": -0.74}, "in_rev-vdW-DF2": {"copies_by_their_bonds": {"H to 1 Ni; Si to 3 Ni and 1 Si": 2, "H to 1 Ni; Si to 2 Ni and 1 Si": 1, "H to 1 Ni (×2); Si to 4 Ni and 1 Si": 1, "H to 1 Ni (×2); Si to 3 Ni and 2 Si": 1}, "bonds_to_the_slab_Å": {"H–Ni": "1.54 to 1.63", "Si–Ni": "2.30 to 2.71", "Si–Si": "2.44 to 2.93"}, "to_the_nearest_other_copy_Å": "3.91 to 4.19", "mean_bader_charge_e": 0.1, "work_function_eV": 4.8, "largest_move_of_a_slab_atom_Å": 0.64, "the_last_copy_is_bonded": "H to 1 Ni (×2); Si to 3 Ni and 2 Si", "the_last_copy's_wavenumbers_cm-1": "192 269 300 512 512 701 713 1148 1286 1537 1543 2147", "structure_Å": "Si 7.00 8.99 1.41; Si 1.94 9.00 1.13; Si 6.50 2.81 1.14; Si 2.39 3.60 1.39; Si -0.66 6.07 1.06"}}, {"copies": 6, "per_nm²": 5.7, "each_further_copy_eV": {"rev-vdW-DF2": -0.12, "r²SCAN+rVV10": -0.18, "optB88-vdW": -0.02, "RPBE": 0.58, "range": "0.76 eV, 338% of their mean size (0.16 eV without RPBE)", "signs": "differ, but only by RPBE's"}, "mean_of_all_copies_eV": {"rev-vdW-DF2": -1.12, "r²SCAN+rVV10": -1.31, "optB88-vdW": -0.96, "RPBE": -0.52}, "in_rev-vdW-DF2": {"copies_by_their_bonds": {"H to 1 Ni; Si to 2 Ni and 1 Si": 3, "H to 1 Ni (×2); Si to 4 Ni and 1 Si": 1, "H to 1 Ni; Si to 3 Ni and 1 Si": 1, "H to 1 Ni (×2); Si to 3 Ni and 1 Si": 1}, "bonds_to_the_slab_Å": {"H–Ni": "1.54 to 1.64", "Si–Ni": "2.31 to 2.65", "Si–Si": "2.41 to 2.90"}, "to_the_nearest_other_copy_Å": "3.77 to 3.87", "mean_bader_charge_e": 0.1, "work_function_eV": 4.71, "largest_move_of_a_slab_atom_Å": 0.59, "the_last_copy_is_bonded": "H to 1 Ni; Si to 2 Ni and 1 Si", "the_last_copy's_wavenumbers_cm-1": "135 190 277 345 461 624 681 898 1059 1687 2091 2181", "structure_Å": "Si 6.44 2.85 1.16; Si 2.10 8.74 1.22; Si 6.82 8.81 1.34; Si 2.84 4.13 1.61; Si 9.59 6.02 1.06; Si 10.05 1.24 1.25"}}, {"copies": 7, "per_nm²": 6.7, "each_further_copy_eV": {"rev-vdW-DF2": 0.25, "r²SCAN+rVV10": 0.37, "optB88-vdW": 0.0, "RPBE": 1.15, "range": "1.15 eV, 260% of their mean size (0.37 eV without RPBE)", "signs": "too near zero to tell"}, "mean_of_all_copies_eV": {"rev-vdW-DF2": -0.92, "r²SCAN+rVV10": -1.07, "optB88-vdW": -0.82, "RPBE": -0.29}, "in_rev-vdW-DF2": {"copies_by_their_bonds": {"Si to 1 Ni": 3, "H to 1 Ni (×2); Si to 3 Ni and 1 Si": 1, "H to 1 Ni; Si to 3 Ni": 1, "H to 1 Ni; Si to 1 Ni": 1, "H to 1 Ni; Si to 3 Ni and 1 Si": 1}, "bonds_to_the_slab_Å": {"H–Ni": "1.52 to 1.63", "Si–Ni": "2.23 to 2.82", "Si–Si": "2.91 to 2.93"}, "to_the_nearest_other_copy_Å": "3.32 to 3.94", "contacts_of_bonding_length_between_copies": {"H–Si": 2}, "mean_bader_charge_e": 0.16, "work_function_eV": 4.92, "largest_move_of_a_slab_atom_Å": 0.41, "the_last_copy_is_bonded": "H to 1 Ni; Si to 3 Ni and 1 Si", "the_last_copy's_wavenumbers_cm-1": "129 216 283 351 424 652 714 901 1028 1779 2059 2192", "structure_Å": "Si 1.15 -0.36 1.81; Si 5.83 4.83 1.81; Si 4.74 1.03 1.05; Si 9.86 6.13 1.44; Si 9.17 2.14 1.94; Si 2.98 7.55 1.79; Si 7.06 8.82 1.34"}}, {"copies": 8, "per_nm²": 7.6, "each_further_copy_eV": {"rev-vdW-DF2": 0.15, "r²SCAN+rVV10": -0.06, "optB88-vdW": 0.3, "RPBE": 1.06, "range": "1.12 eV, 285% of their mean size (0.36 eV without RPBE)", "signs": "differ"}, "mean_of_all_copies_eV": {"rev-vdW-DF2": -0.79, "r²SCAN+rVV10": -0.94, "optB88-vdW": -0.68, "RPBE": -0.12}, "in_rev-vdW-DF2": {"copies_by_their_bonds": {"H to 1 Ni; Si to 3 Ni and 1 Si": 4, "Si to 1 Ni": 4}, "bonds_to_the_slab_Å": {"H–Ni": "1.50", "Si–Ni": "2.30 to 2.78", "Si–Si": "2.84"}, "to_the_nearest_other_copy_Å": "3.70", "contacts_of_bonding_length_between_copies": {"H–Si": 4}, "mean_bader_charge_e": 0.2, "work_function_eV": 5.16, "largest_move_of_a_slab_atom_Å": 0.23, "the_last_copy_is_bonded": "Si to 1 Ni", "the_last_copy's_wavenumbers_cm-1": "153 180 262 403 481 491 830 894 917 2072 2133 2141", "structure_Å": "Si -0.29 6.45 1.42; Si 2.41 3.89 1.42; Si 4.56 11.56 1.42; Si 7.25 9.00 1.42; Si 0.44 10.36 1.75; Si 3.14 7.81 1.75; Si 5.83 5.25 1.75; Si 8.53 2.70 1.75"}}], "denser_layers": "With 9 copies DFT's relaxations left no such layer: a copy broke up (7 starts). So the last row is where the search ended, and a real layer may saturate before or after it.", "lower_structures": ["In rev-vdW-DF2, with 7 in the cell, a start in which a copy broke up ended 0.15 eV a cell lower, so that layer is at best metastable."], "whether_the_methods_agree_on_further_copies": {"margin_eV": 0.05, "on_each_member's_sign": {"agree": 5, "disagree": 2, "too_close_to_tell": 1}, "on_each_pair's_order": {"agree": 22, "disagree": 1, "too_close_to_tell": 5}}, "run_times": ["a search for a fragment's layers with the learned potential PET-MAD (108 atoms): 2,507 s on 16 vCPUs (AMD EPYC).", "anneals by molecular dynamics, and relaxations with a learned potential, and not DFT, 9 runs (76 to 108 atoms): 90 to 118 s each on one shared H100.", "relaxations with a learned potential, and not DFT, 9 runs (76 to 108 atoms): 1 to 4 s each on one shared H100.", "rev-vdW-DF2 relaxation of a slab in our DFT code, 37 runs (72 to 108 atoms): 23 to 439 s each on 16 vCPUs (AMD EPYC, Intel Xeon).", "rev-vdW-DF2 single point on a slab in our DFT code, with a search for lower electronic states, 10 runs (72 to 104 atoms): 21 to 372 s each on 16 vCPUs (AMD EPYC).", "r²SCAN+rVV10 single point on a slab in our DFT code, with a search for lower electronic states, 9 runs (72 to 104 atoms): 89 to 225 s each on 16 vCPUs (AMD EPYC).", "optB88-vdW single point on a slab in our DFT code, with a search for lower electronic states, 9 runs (72 to 104 atoms): 32 to 61 s each on 16 vCPUs (AMD EPYC).", "RPBE single point on a slab in our DFT code, with a search for lower electronic states, 9 runs (72 to 104 atoms): 26 to 58 s each on 16 vCPUs (AMD EPYC).", "rev-vdW-DF2 force constants of an adsorbate by finite differences in our DFT code, 8 runs (76 to 104 atoms): 310 to 374 s each on 16 vCPUs (AMD EPYC)."]}